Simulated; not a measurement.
{"formula": "C20H17N3O3", "space_group": "P1", "property": "refractive index and optical absorption", "method": {"name": "r²SCAN+rVV10 by independent particles, moved to HSE06's gap, without excitons, local fields, phonons or spin–orbit coupling", "program": "dft", "known_error": "In our tests on three crystals of molecules or rare-gas atoms the refractive index was 6 to 9% too high, partly because their relaxed cells are denser than the measured ones."}, "notes": ["Local fields, which are strong in a molecule or a molecular ion, would lower the index most along its bonds, and can halve the birefringence, though they hardly changed a carbonate's.", "The onsets rest on HSE06's gap, which is too narrow in such crystals, and leave out excitons, which lower a real edge and so take back much of that error, or reverse it. In our two tests, that gap lay 0.3 and 0.4 eV above the measured edge of absorption.", "Coordinates of k are in the reciprocal axes of the conventional cell.", "The remaining notes are on the crystal's structure and ground state.", "In a crystal of molecules, the gap in r²SCAN+rVV10 was typically 35 to 45% narrower than by G₀W₀ in our tests."], "values": {"refractive_index_at_long_wavelengths": 1.8, "electronic_permittivity": 3.22, "refractive_index_at_589_nm": 1.85, "refractive_index_at_589_nm_by_polarisation": {"at 49° from a": 1.68, "at 30° from c": 1.9, "at 41° from a": 1.96}, "birefringence_at_long_wavelengths": 0.236, "birefringence_at_589_nm": 0.283, "abbe_number": 20, "onset_of_direct_absorption_at_1_per_μm_eV": 4.17, "onset_above_band_gap_eV": 0.02, "onset_of_direct_absorption_at_10_per_μm_eV": 4.47, "direct_absorption_at_589_nm_per_μm": 0, "efficiency_of_an_ideal_solar_cell_0.5_μm_thick_by_direct_absorption_percent": 0.0}, "structure": {"cell": {"a": 5.413, "b": 8.821, "c": 9.292, "alpha": 68.12, "beta": 79.55, "gamma": 82}, "sites": [["C", "1a", 0, 0, 0], ["C", "1a", 0.0194, 0.1778, 0.5335], ["C", "1a", 0.1089, 0.2613, -0.0042], ["C", "1a", 0.1073, 0.6894, 0.535], ["C", "1a", 0.134, 0.6894, 0.3832], ["C", "1a", 0.2113, 0.9865, 0.8944], ["C", "1a", 0.271, 0.7725, 0.5732], ["C", "1a", 0.3204, 0.2471, 0.8903], ["C", "1a", 0.3204, 0.7738, 0.2697], ["C", "1a", 0.3717, 0.1115, 0.8418], ["C", "1a", 0.4539, 0.861, 0.4598], ["C", "1a", 0.4765, 0.864, 0.306], ["C", "1a", 0.6031, 0.2211, 0.2283], ["C", "1a", 0.6027, 0.3679, 0.4094], ["C", "1a", 0.6715, 0.952, 0.1864], ["C", "1a", 0.6967, 0.3965, 0.5255], ["C", "1a", 0.7159, 0.2441, 0.3545], ["C", "1a", 0.9066, 0.3013, 0.5879], ["C", "1a", 0.9241, 0.1487, 0.4175], ["C", "1a", 0.9527, 0.1332, 0.0512], ["H", "1a", -0.0397, 0.6248, 0.6237], ["H", "1a", 0.0113, 0.6212, 0.3541], ["H", "1a", 0.0684, 0.3652, 0.0342], ["H", "1a", 0.1821, 0.1032, 0.5818], ["H", "1a", 0.2522, 0.8813, 0.8584], ["H", "1a", 0.2565, 0.7675, 0.6925], ["H", "1a", 0.3457, 0.7711, 0.1524], ["H", "1a", 0.4503, 0.3424, 0.8463], ["H", "1a", 0.4108, 0.1845, 0.2711], ["H", "1a", 0.5417, 0.1034, 0.7622], ["H", "1a", 0.44, 0.4419, 0.3604], ["H", "1a", 0.5828, 0.9229, 0.4918], ["H", "1a", 0.5946, 0.3372, 0.129], ["H", "1a", 0.6062, 0.4929, 0.5675], ["H", "1a", 0.8032, 0.7799, 0.0721], ["H", "1a", 0.9811, 0.3228, 0.6787], ["H", "1a", 1.0123, 0.0505, 0.3773], ["O", "1a", 0.6516, 0.5446, 0.8684], ["O", "1a", 0.7453, 0.7941, 0.8118], ["O", "1a", 0.7751, 0.6121, 0.0448], ["N", "1a", 0.7231, 0.6513, 0.9056], ["N", "1a", 0.743, 0.1003, 0.1656], ["N", "1a", 0.8196, 0.8924, 0.0848]], "relaxed_in": "r²SCAN+rVV10", "starting_structure": "a measured one from the Crystallography Open Database"}, "ground_state": {"method": "r²SCAN+rVV10", "program": "dft", "energy_above_hull_meV_per_atom": 275, "magnetic_order": "none"}, "notes_on_the_results": {"notes": ["Every transition is moved up by 0.99 eV, which makes the least direct gap 4.17 eV, as in HSE06. That is also its band gap, to within 0.02 eV.", "The transition across r²SCAN+rVV10's least direct gap, at the zone-boundary point k = (0, 0.5, 0.5), is weak: its Kane energy 2|p|²/m is 0.04 eV, as a mean over polarisations. The first transition at that point whose mean Kane energy is 1 eV or more lies 0.31 eV higher.", "Some polarisation reaches 1 per μm at 4.17 eV, and at 4.56 eV all of them do, a spread of 0.39 eV. The first polarisation lies at 38° from b and the last at 49° from a, 81° apart. In between, the strongest absorption falls back to 0.00 per μm, at 4.36 eV.", "Up to 11 eV, the mean ε₂, smoothed by 0.1 eV, has peaks of 5.4 at 4.6 eV, 1.0 at 5.3 eV, 7.1 at 6.6 eV and 1.0 at 8.9 eV.", "The remaining notes are on the crystal's structure and ground state.", "Its volume ends 10% smaller than in the measured structure from which it began. The calculation leaves out thermal and zero-point expansion."]}, "run_times": {"this_property": ["HSE06 single point with band energies (43 atoms, 18 k-points, bands at 10 k-points): 41 s on 16 vCPUs (AMD EPYC).", "r²SCAN+rVV10 single point with independent-particle optics (43 atoms, 45 k-points, 166 bands, k·p interpolation between the k-points): 29 s on 16 vCPUs (AMD EPYC).", "r²SCAN+rVV10 single point with independent-particle optics (43 atoms, 45 k-points, 1 k-point for the optics, 60 empty bands): 56 s on 16 vCPUs (Intel Xeon).", "Together these used 34 vCPU-minutes."]}}